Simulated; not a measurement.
{"formula": "Ir3Sn7", "space_group": "Im-3m", "property": "electric field gradients and quadrupole couplings", "method": {"name": "r²SCAN", "program": "dft", "known_error": "These runs use's own PAW data, which differ from the ground state's."}, "notes": ["The gradients are for atoms at rest. Vzz is the tensor's principal value of largest size. A coupling is the size of eQVzz/h, for the isotope's tabulated quadrupole moment Q (Stone, IAEA, INDC(NDS)-0833, 2021). A site's number counts its element's sites in the structure's order.", "Spin–orbit coupling is left out, which can move the gradients at and beside Ir and Sn. In our tests it moved some heavy elements' by next to nothing, and Bi's in Bi₂Se₃ by over half.", "The remaining notes are on the crystal's structure and ground state.", "r²SCAN puts grey tin, the reference for Sn, about 0.1 eV per atom too far below white tin, the metal (against the real difference in Mehl et al., arXiv:2010.07168). So a metal's formation energy can be about 0.1 eV too high for each Sn atom, as our fit to measured intermetallics also finds, with a wide scatter. That changes its energy above the hull only where elemental Sn is a competing phase."], "caution": "Some of these results are doubtful; see the notes after them.", "values": {"sites": {"Ir": {"Vzz_1e21_V_per_m2": 0.81, "asymmetry": 0.0, "Vzz_axis": "along ⟨100⟩ (towards a neighbouring Ir)", "isotope": "191Ir", "quadrupole_coupling_size_MHz": 15.9, "highest_NQR_line_MHz": 7.95}, "Sn1": {"Vzz_1e21_V_per_m2": -11.3, "asymmetry": 0.0}, "Sn2": {"Vzz_1e21_V_per_m2": 1.06, "asymmetry": 0.0}}}, "structure": {"cell": {"a": 9.429}, "sites": [["Ir", "12e", 0.3421, 0, 0], ["Sn", "12d", 0.25, 0, 0.5], ["Sn", "16f", 0.1648, 0.1648, 0.1648]], "relaxed_in": "r²SCAN", "starting_structure": "a measured one from the Crystallography Open Database"}, "ground_state": {"method": "r²SCAN", "program": "dft", "energy_above_hull_meV_per_atom": 23, "magnetic_order": "none"}, "notes_on_the_results": {"notes": ["At Ir, a coarser mesh of k-points changes the gradient by 10%.", "Among the atoms of Ir, Vzz lies along 3 different directions.", "By Löwdin's projections in the DFT code, Ir's d orbitals hold 8.15 electrons, and dxy + dx²−y² − (dxz + dyz)/2 − dz² is −0.04, with z along the axis of Vzz. These counts move charge from anions to cations, so they compare only between sites with like neighbours, and to about 0.03 electron. A positive imbalance makes Vzz more positive, but uneven p orbitals, which aren't counted, often outweigh it.", "The gradient at Ir is less sure than the known error says.", "At Sn1 and Sn2, a coarser mesh of k-points may change the gradient by up to a quarter, or by 0.04 × 10²¹ V/m² where it is small."]}, "run_times": {"this_property": ["r²SCAN single point with electric field gradients (20 atoms, 8×8×8 k-mesh): 54 s on 4 vCPUs (Intel Xeon).", "r²SCAN single point with electric field gradients on a coarser k-mesh as a check (20 atoms, 6×6×6 k-mesh): 50 s on 4 vCPUs (Intel Xeon).", "r²SCAN single point (20 atoms, 6×6×6 k-mesh): 39 s on 4 vCPUs (Intel Xeon).", "Together these used 9.5 vCPU-minutes."]}}